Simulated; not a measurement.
{"formula": "GdInF6", "space_group": "Fm-3m", "property": "refractive index and optical absorption", "method": {"name": "r²SCAN by independent particles, moved to HSE06's gap, without excitons, local fields, phonons or spin–orbit coupling", "program": "dft", "known_error": "We have no test on magnets, and in our tests on 54 other crystals with direct gaps over 1.2 eV, it missed the refractive index measured below the gap by 3% on average."}, "notes": ["In a magnet one shift for all transitions is crude, and those within an ion's own shell, which colour many such crystals, are missing. r²SCAN misplaces the f levels of Gd, so the transitions from or to them are unreliable.", "Spin–orbit coupling, which is left out, may change the gap and this spectrum.", "The onsets rest on HSE06's gap, which is too narrow in such halides, and leave out excitons, which lower a real edge and so take back part of that error. In our tests on five, that gap lay from 1.5 eV under the measured edge of absorption to 0.3 above it.", "The remaining notes are on the crystal's structure and ground state.", "The gap of a halide in r²SCAN is typically 25 to 35% too narrow, by our tests.", "r²SCAN can choose the wrong magnetic order, or give one to a crystal that really has none."], "caution": "The crystal's structure or ground state is in some doubt; see the notes after the results.", "values": {"refractive_index_at_long_wavelengths": 1.38, "electronic_permittivity": 1.91, "refractive_index_at_589_nm": 1.39, "abbe_number": 88, "onset_of_direct_absorption_at_1_per_μm_eV": 8.25, "onset_above_band_gap_eV": 0.3, "onset_of_direct_absorption_at_10_per_μm_eV": 8.96, "direct_absorption_at_589_nm_per_μm": 0, "efficiency_of_an_ideal_solar_cell_0.5_μm_thick_by_direct_absorption_percent": 0.0}, "structure": {"cell": {"a": 8.583}, "sites": [["Gd", "4a", 0, 0, 0], ["In", "4b", 0.5, 0.5, 0.5], ["F", "24e", 0.2584, 0, 0]], "relaxed_in": "r²SCAN", "starting_structure": "a calculated one from the Alexandria database"}, "ground_state": {"method": "r²SCAN", "program": "dft", "energy_above_hull_meV_per_atom": 71, "magnetic_order": "ferromagnetic", "kind_of_order_is_decided_in_this_method": false}, "notes_on_the_results": {"notes": ["Every transition is moved up by 1.84 eV, which makes the least direct gap 8.22 eV, as in HSE06. The band gap in HSE06 is 7.95 eV, and without phonons nothing is absorbed between the two.", "The transition across r²SCAN's least direct gap, at Γ, is allowed: its Kane energy 2|p|²/m is 2.28 eV, as a mean over polarisations. That is summed over the 3 transitions within about 0.03 eV of the lowest.", "Up to 15 eV, the mean ε₂, smoothed by 0.1 eV, has 5 peaks, of which the lowest in energy and the most prominent are 0.76 at 9.4 eV, 2.1 at 10.9 eV, 1.6 at 11.8 eV and 2.2 at 12.5 eV.", "The remaining notes are on the crystal's structure and ground state.", "The magnetic order is undecided, since the lowest states are too close to rank with confidence.", "The gap depends on the order: in r²SCAN and on the same k-points, another state, with opposed spins and no net moment, has a gap that is 0.06 eV wider."]}, "run_times": {"this_property": ["HSE06 single point with band energies (8 atoms, 3×3×3 k-mesh, bands at 4 k-points, spin-polarised): 28 s on 16 vCPUs (Intel Xeon).", "r²SCAN single point with independent-particle optics (8 atoms, 6×6×6 k-mesh, 86 bands, k·p interpolation between the k-points, spin-polarised): 46 s on 4 vCPUs (Intel Xeon).", "r²SCAN single point with independent-particle optics (8 atoms, 6×6×6 k-mesh, 1 k-point for the optics, 33 empty bands, spin-polarised): 24 s on 4 vCPUs (Intel Xeon).", "Together these used 12 vCPU-minutes."]}}